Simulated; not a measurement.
{"formula": "VNiRhIr", "space_group": "Pmmm", "property": "electric field gradients and quadrupole couplings", "method": {"name": "r²SCAN", "program": "our DFT code", "known_error": "These runs use our DFT code's usual PAW data, as the ground state did."}, "notes": ["The gradients are for atoms at rest. Vzz is the tensor's principal value of largest size. A coupling is the size of eQVzz/h, for the isotope's tabulated quadrupole moment Q (Stone, IAEA, INDC(NDS)-0833, 2021).", "Spin–orbit coupling is left out, which can move the gradients at and beside Ir. In our tests it moved some heavy elements' by next to nothing, and Bi's in Bi₂Se₃ by over half.", "The gradients are those of the magnetic state, whose order, uneven filling of the orbitals or slight distortion can give a site a gradient or an asymmetry that the structure's symmetry forbids. Where it makes a site's atoms differ, the largest is given. An NQR line leaves out the hyperfine field of that order, which would split it."], "caution": "Some of these results are doubtful; see the notes after them.", "structure": {"cell": {"a": 3.557, "b": 3.787, "c": 3.808}, "sites": [["V", "1a", 0, 0, 0], ["Ni", "1g", 0, 0.5, 0.5], ["Rh", "1d", 0.5, 0, 0.5], ["Ir", "1f", 0.5, 0.5, 0]], "relaxed_in": "r²SCAN", "starting_structure": "a calculated one from the Alexandria database"}, "values": {"sites": {"V": {"Vzz_1e21_V_per_m2": -1.52, "asymmetry": 0.82, "isotope": "51V", "quadrupole_coupling_size_MHz": 1.91, "highest_NQR_line_MHz": 0.379}, "Ni": {"Vzz_1e21_V_per_m2": -0.86, "asymmetry": 0.01, "isotope": "61Ni", "quadrupole_coupling_size_MHz": 3.38, "highest_NQR_line_MHz": 1.69}, "Rh": {"Vzz_1e21_V_per_m2": 4.75, "asymmetry": 0.39}, "Ir": {"Vzz_1e21_V_per_m2": 11.0, "asymmetry": 0.48, "Vzz_axis": "along a", "isotope": "191Ir", "quadrupole_coupling_size_MHz": 216, "highest_NQR_line_MHz": 112}}}, "ground_state": {"method": "r²SCAN", "program": "our DFT code", "energy_above_hull_meV_per_atom": 19, "magnetic_order": "ferrimagnetic"}, "notes_on_the_results": {"notes": ["By Löwdin's projections in our DFT code, Ir's d orbitals hold 7.98 electrons, and dxy + dx²−y² − (dxz + dyz)/2 − dz² is −0.04, with z along the axis of Vzz. These counts move charge from anions to cations, so they compare only between sites with like neighbours, and to about 0.03 electron. A positive imbalance makes Vzz more positive, but uneven p orbitals, which aren't counted, often outweigh it.", "The gradient at Ir is less sure than the known error says.", "The gradient at Ni is less sure than the known error says. In our repeats of gradients over 0.3 × 10²¹ V/m² that passed our other checks, our DFT code's and VASP's sizes differed by over a quarter at 17 of 48 sites of Ni, against 4% of the sites of most other elements.", "At V, Ni and Rh, a coarser mesh of k-points may change the gradient by up to a quarter, or by 0.04 × 10²¹ V/m² where it is small.", "Where the asymmetry is near 1, Vzz's sign and axis say little.", "The remaining notes are on the crystal's structure and ground state.", "DFT often gives a metal weak moments that the real one lacks, so this one's may not be real."]}, "run_times": {"this_property": ["Our DFT code, r²SCAN single point with electric field gradients (4 atoms, 19,320 k-points, spin-polarised): 2.0 min on 16 vCPUs (Intel Xeon).", "Our DFT code, r²SCAN single point with electric field gradients on a coarser k-mesh as a check (4 atoms, 7,200 k-points, spin-polarised): 46 s on 16 vCPUs (Intel Xeon).", "Our DFT code, r²SCAN single point (4 atoms, 4,056 k-points, spin-polarised): 65 s on 16 vCPUs (AMD EPYC).", "Together these used 62 vCPU-minutes."]}}